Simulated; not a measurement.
{"formula": "LuHg", "space_group": "Pm-3m", "property": "electron–phonon coupling and superconductivity", "method": {"name": "Harmonic phonons and their coupling to the electrons by linear response in PBEsol, with spin–orbit coupling, and then the isotropic Eliashberg equations, with an assumed μ* of 0.13, the conventional value (arXiv:cond-mat/9604124), which we take at the phonons' root mean square energy", "program": "dft", "known_error": "In our tests on 11 heavy superconductors it gave 0.4 to 3.4 times the measured transition temperatures, and typically 0.8 times."}, "notes": ["The mesh of phonons stands for a supercell 12 Å wide. The electrons' smearing of 0.4 eV, with which the phonons were calculated, can hide a weak charge-density wave. For the sums over the Fermi surface, the phonons and their coupling were interpolated onto a much denser mesh.", "Our own script gets the gap at 0 K, which is Δ and not 2Δ, from the isotropic transition by Mitrović's fit, the coherence length from that gap, and the penetration depth from λ and the plasma energy, as means over directions for a crystal without defects.", "It's in PBEsol since we don't run r²SCAN's linear response with spin–orbit coupling."], "caution": "Some of these results are doubtful; see the notes after them.", "values": {"electron_phonon_coupling_lambda": 0.47, "lambda_by_the_element_that_moves": {"Lu": 0.19, "Hg": 0.28}, "three_lowest_branches_share_of_lambda_percent": 67, "most_strongly_coupled_share_of_the_zone_that_gives_half_of_lambda_percent": 35, "superconducting_temperature_K": 0.38, "superconducting_temperature_at_other_mu_star_K": {"0.10": 0.71, "0.16": 0.18}, "superconducting_temperature_anisotropic_K": 0.39, "superconducting_temperature_by_mcmillans_formula_K": 0.44, "superconducting_temperature_by_allen_and_dynes_formula_K": 0.45, "superconducting_gap_meV": 0.059, "london_penetration_depth_nm": 49, "coherence_length_nm": 1500, "sommerfeld_coefficient_with_phonon_enhancement_mJ_per_K2_per_mol_of_formula_units": 4.1, "states_of_both_spins_at_fermi_level_per_eV_per_atom": 0.59, "plasma_energy_eV": 4.9, "root_mean_square_fermi_speed_1e6_m_per_s": 0.6, "coupling_weighted_logarithmic_mean_phonon_energy_meV": 7.2, "coupling_weighted_root_mean_square_phonon_energy_meV": 8.5, "lambda_times_mean_square_phonon_energy_meV2": 34, "phonon_energy_below_which_half_of_lambda_lies_meV": 6.7, "highest_phonon_energy_meV": 15}, "structure": {"cell": {"a": 3.618}, "sites": [["Lu", "1a", 0, 0, 0], ["Hg", "1b", 0.5, 0.5, 0.5]], "relaxed_in": "r²SCAN", "starting_structure": "a measured one from the Crystallography Open Database"}, "ground_state": {"method": "r²SCAN", "program": "dft", "energy_above_hull_meV_per_atom": 0, "magnetic_order": "none"}, "notes_on_the_results": {"notes": ["The values aren't for the structure given, but for the one to which it relaxes again in PBEsol without spin–orbit coupling, where its volume is 2.3% smaller.", "The anisotropic transition temperature is from equations that let the gap vary over the Fermi surface, and follow the density of states away from the Fermi level. At a quarter of that temperature, the middle 90% of the states at the Fermi level have gaps of 0.053 to 0.066 meV, a spread of 22% of their mean. With a transition under 1 K, that spread is unsure, and isn't among the values.", "With an eighth of the points on the mesh for the Fermi surface, λ comes out within 1%, and the transition within 0.1 K. The full mesh's density of states is within 3% of the converged one. The phonons' own mesh wasn't refined."]}, "run_times": {"this_property": ["PBEsol single point (2 atoms, 256 k-points): 4 s on 4 vCPUs (Intel Xeon).", "PBEsol relaxation, 2 runs (2 atoms): 7 s (2,048 k-points, 5 steps) and 11 s (4,394 k-points, 4 steps) on 4 vCPUs (Intel Xeon).", "PBEsol+SOC DFPT electron–phonon coupling with its ground state, Boltzmann resistivity and Eliashberg equations (2 atoms, 864 k-points, 32-point q-mesh, 16,384-point fine k- and q-mesh): 13 min on 60 vCPUs (Intel Xeon).", "Together these used 13 vCPU-hours."]}}